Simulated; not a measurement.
{"material": "CuAu(101) on Ta₂C(01−11) (anti-CdI₂ structure)", "family": "metal films on conducting carbides and nitrides", "design": {"metal": "CuAu(101)", "substrate": "Ta2C(01-11)"}, "interface": "CuAu(101) on Ta₂C(01−11) (anti-CdI₂ structure)", "metal_structure": "L1₀", "model": "A clean film on a clean face, at 0 K. It is strained to a common cell with at least six of its atoms to a layer, and never to a smaller one or a multiple of that, even where the two lattices match, so it usually meets the face at many different sites. The work of adhesion is the work to part them, or twice the metal's surface energy if that is less. The contact angle follows from it by the Young–Dupré equation.", "method": "r²SCAN+rVV10 with PAW at 450 eV, in the DFT code. The learned potential PET-MAD searched for the face's reconstruction and the film's placing, and DFT relaxed the lowest that it found, with the ceramic's lower half held and the film's outer layers rigid. There is no dipole correction. Each material's crystal and surface energy, and an insulator's band edges, were calculated once beforehand, and aren't among this design's timed runs.", "check_against_measurements": {"summary": "The work of adhesion was compared with published wetting, mostly read at second hand (Samsonov 1980, Xiao 1996, Nicholas 1998, Frage 2002, and others). Nearly all is of liquid drops, whose works were divided by 0.78, the median ratio of the liquids' measured tensions to the calculated surface energies. Only six pairs on these crystals were scored, too few for a verdict. Changes between Ag, Cu, Co and Ni on TiN were 0.89 J/m² off, against 1.68 for predicting none. The one change of substrate was 2.7 J/m² off, against a single doubtful angle for Co on ZrN, so the least change is supported only for a change of metal. On TiN and TiC, Ag, Cu, Co and Sn came out 0.5 to 1.2 J/m² too high. Pairs that reacted in the laboratory or were disputed were left out, though some are allowed here, such as Co on TiC. The angle was not scored, and the height is unchecked. Those six are all on the rock salt structure. Two that were found later, Cu on Mo₂C and Ag on Ti₂SnC, were missed by 0.1 and 0.2 J/m². The second was calculated to wet fully, so its value is just twice silver's surface energy. The other structures are unchecked, as are films of Sb, Bi and compounds.", "properties": {"work of adhesion": {"bar": "missed, with an error in a change of 1.30 J/m² where at most 0.45 was allowed, on 4 independent changes where 8 were needed", "least_change_taken_as_resolved": "1.5 J/m²"}}}, "warnings": ["The film is perfectly ordered, and none of its elements is let gather at a face. Its contact angle is only formal."], "work_of_adhesion_J_per_m2": 2.81, "work_to_part_J_per_m2": 2.99, "work_to_part_before_sides_relax_J_per_m2": 3.51, "work_to_part_by_PET_MAD_J_per_m2": 2.46, "contact_angle_degrees": 0, "metal_surface_energy_J_per_m2": 1.41, "ceramic_surface_energy_mean_of_both_faces_J_per_m2": 3.0, "first_layer_above_highest_ceramic_atom_angstrom": 2.1, "first_layer_to_nearest_ceramic_atom": {"Au–Ta": {"least_angstrom": 2.64, "mean_angstrom": 2.81}, "Au–C": {"least_angstrom": 2.87, "mean_angstrom": 3.15}, "Cu–Ta": {"least_angstrom": 2.57, "mean_angstrom": 2.68}, "Cu–C": {"least_angstrom": 2.12, "mean_angstrom": 2.81}}, "in_the_top_angstrom_of_a_cell_of_the_bare_face": "1 C and 2 Ta", "area_angstrom2": 52.3, "film_principal_strains": [0.026, -0.0129], "angle_as_laid_between_film_shortest_in_plane_bond_and_face_shortest_repeat_degrees": 31.1, "k_mesh": [4, 4, 1], "crystals": ["Ta₂C is indexed in P-3m1, with a = 3.103 Å, c = 4.933 Å, as DFT relaxed it. It started from the Crystallography Open Database's entry 8101059, which PET-MAD relaxed first.", "CuAu is indexed in P4/mmm, with a = 2.845 Å, c = 3.533 Å, as DFT relaxed it. It started from the Crystallography Open Database's entry 9004223, which PET-MAD relaxed first."], "structure_relaxed_by_PET_MAD": {"cell_angstrom": [[-4.654, -5.617, 0.0], [4.654, -5.617, 0.0], [0.0, 0.0, 27.417]], "elements": ["Ta", "Ta", "Ta", "C", "C", "C", "Ta", "Ta", "Ta", "Ta", "Ta", "Ta", "C", "C", "C", "Ta", "Ta", "Ta", "Ta", "Ta", "Ta", "C", "C", "C", "Ta", "Ta", "Ta", "Ta", "Ta", "Ta", "C", "C", "C", "Ta", "Ta", "Ta", "Cu", "Cu", "Cu", "Cu", "Au", "Au", "Au", "Au", "Cu", "Cu", "Cu", "Cu", "Au", "Au", "Au", "Au", "Cu", "Cu", "Cu", "Cu", "Au", "Au", "Au", "Au", "Cu", "Cu", "Cu", "Cu", "Au", "Au", "Au", "Au"], "positions_angstrom": [[0.0, -4.563, 5.564], [3.103, -4.563, 5.564], [-3.102, -4.563, 5.564], [-1.551, -3.072, 5.5], [1.552, -3.072, 5.5], [0.0, -8.689, 5.5], [0.0, -1.592, 5.847], [-1.551, -7.21, 5.847], [1.552, -7.21, 5.847], [-1.552, -3.292, 7.819], [1.551, -3.292, 7.819], [-0.0, -8.91, 7.819], [-0.0, -1.761, 7.987], [-1.551, -7.378, 7.987], [1.551, -7.378, 7.987], [3.103, -5.849, 8.174], [-3.103, -5.849, 8.174], [-0.0, -5.849, 8.174], [0.002, -1.983, 10.185], [-1.554, -7.611, 10.186], [1.553, -7.611, 10.192], [3.104, -6.082, 10.394], [-3.099, -6.076, 10.395], [-0.001, -6.082, 10.385], [-1.551, -4.553, 10.52], [1.55, -4.556, 10.495], [0.002, -10.177, 10.513], [3.102, -6.245, 12.588], [-3.08, -6.236, 12.57], [-0.008, -6.245, 12.56], [-1.538, -4.721, 12.752], [1.545, -4.74, 12.673], [0.002, -10.348, 12.719], [0.011, -3.252, 12.843], [-1.558, -8.912, 12.846], [1.565, -8.866, 12.92], [-1.248, -13.358, 14.945], [-1.359, -16.027, 14.832], [3.492, -13.016, 14.954], [-1.162, -10.492, 15.145], [0.969, -9.036, 15.522], [1.0, -11.916, 15.305], [1.316, -14.636, 15.315], [1.227, -17.482, 15.186], [-3.48, -13.187, 17.601], [1.184, -10.517, 17.592], [1.167, -13.262, 17.587], [1.183, -16.09, 17.516], [-1.107, -14.68, 17.293], [3.548, -11.824, 17.322], [3.52, -14.64, 17.432], [-1.122, -11.884, 17.4], [-0.528, -13.258, 19.701], [-0.528, -16.066, 19.701], [4.127, -13.258, 19.701], [-0.528, -10.449, 19.701], [-2.855, -14.662, 19.701], [1.8, -11.853, 19.701], [1.8, -14.662, 19.701], [-2.855, -11.853, 19.701], [-2.359, -13.258, 21.917], [2.296, -10.449, 21.917], [2.296, -13.258, 21.917], [2.296, -16.066, 21.917], [-0.032, -14.662, 21.917], [-0.032, -17.47, 21.917], [-0.032, -9.045, 21.917], [-0.032, -11.853, 21.917]]}, "structure_relaxed_by_DFT": {"cell_angstrom": [[-4.654, -5.617, 0.0], [4.654, -5.617, 0.0], [0.0, 0.0, 27.417]], "elements": ["Ta", "Ta", "Ta", "C", "C", "C", "Ta", "Ta", "Ta", "Ta", "Ta", "Ta", "C", "C", "C", "Ta", "Ta", "Ta", "Ta", "Ta", "Ta", "C", "C", "C", "Ta", "Ta", "Ta", "Ta", "Ta", "Ta", "C", "C", "C", "Ta", "Ta", "Ta", "Cu", "Cu", "Cu", "Cu", "Au", "Au", "Au", "Au", "Cu", "Cu", "Cu", "Cu", "Au", "Au", "Au", "Au", "Cu", "Cu", "Cu", "Cu", "Au", "Au", "Au", "Au", "Cu", "Cu", "Cu", "Cu", "Au", "Au", "Au", "Au"], "positions_angstrom": [[0.0, -4.563, 5.564], [3.103, -4.563, 5.564], [-3.102, -4.563, 5.564], [-1.551, -3.072, 5.5], [1.552, -3.072, 5.5], [0.0, -8.689, 5.5], [0.0, -1.592, 5.847], [-1.551, -7.21, 5.847], [1.552, -7.21, 5.847], [-1.552, -3.292, 7.819], [1.551, -3.292, 7.819], [-0.0, -8.91, 7.819], [0.0, -1.761, 7.987], [-1.551, -7.378, 7.987], [1.551, -7.378, 7.987], [3.103, -5.849, 8.174], [-3.103, -5.849, 8.174], [0.0, -5.849, 8.174], [0.004, -1.981, 10.162], [-1.567, -7.599, 10.161], [1.546, -7.621, 10.172], [3.103, -6.075, 10.355], [-3.111, -6.064, 10.376], [-0.014, -6.076, 10.353], [-1.567, -4.538, 10.518], [1.543, -4.554, 10.462], [-0.004, -10.156, 10.522], [3.076, -6.255, 12.519], [-3.114, -6.215, 12.548], [-0.002, -6.254, 12.512], [-1.548, -4.727, 12.757], [1.536, -4.756, 12.641], [-0.033, -10.343, 12.763], [0.011, -3.269, 12.805], [-1.599, -8.889, 12.807], [1.538, -8.838, 12.97], [-0.939, -13.289, 14.87], [-1.062, -16.157, 14.807], [3.908, -13.255, 14.885], [-0.606, -10.536, 14.813], [1.483, -9.172, 15.586], [1.467, -12.078, 15.312], [1.491, -14.792, 15.247], [1.491, -17.55, 15.078], [-3.32, -13.236, 17.534], [1.327, -10.687, 17.564], [1.376, -13.411, 17.532], [1.399, -16.213, 17.438], [-0.841, -14.77, 17.255], [3.746, -11.938, 17.224], [3.744, -14.769, 17.228], [-0.941, -11.967, 17.198], [-0.222, -13.383, 19.578], [-0.222, -16.192, 19.578], [4.433, -13.383, 19.578], [-0.222, -10.574, 19.578], [-2.549, -14.787, 19.578], [2.106, -11.979, 19.578], [2.106, -14.787, 19.578], [-2.549, -11.979, 19.578], [-2.053, -13.383, 21.794], [2.601, -10.574, 21.794], [2.601, -13.383, 21.794], [2.601, -16.192, 21.794], [0.274, -14.787, 21.794], [0.274, -17.596, 21.794], [0.274, -9.17, 21.794], [0.274, -11.979, 21.794]]}, "work_of_adhesion_is_capped": "The calculated work to part is larger than the metal's own work of cohesion, so the work of adhesion is the latter. The work to part is the interface's, and a margin of under about 0.1 J/m² doesn't settle which would break first.", "run_times": ["search of a film's placings with PET-MAD (68 atoms): 67 s on 16 vCPUs (AMD EPYC).", "r²SCAN+rVV10 relaxation of a slab, 5 runs (32 to 68 atoms): 19 to 628 s each on 16 vCPUs (AMD EPYC, Intel Xeon)."]}